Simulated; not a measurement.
{"molecule": "Rh(CO)(PF3)", "what": "The cross section and rate for the ionisation of carbonyl(trifluorophosphine)rhodium by electrons, with its polarisability, in the gas", "formula": "CF3OPRh", "ligands": {"CO": "carbonyl", "PF3": "trifluorophosphine"}, "about": "Each species is calculated as one molecule in vacuum, in its lowest form found. Molecules are chosen to fill series, and some have never been made.", "series": ["The ions of M(CO)(PF3), in the gas", "The ions of Rh(CO)L (L neutral), in the gas", "The ions of Rh(CO)₂₋ₙ(PF3)ₙ, in the gas"], "method": {"structure": "The lowest form found of the neutral, a doublet, from starts that the learned potential OrbMol-v2 proposed. It was relaxed in ωB97X-D3(BJ), in PySCF.", "cross_section": "The binary-encounter-Bethe (BEB) model of Kim and Rudd (Phys. Rev. A 50, 3954), a formula with no fitted constant, on the binding and kinetic energies of Hartree–Fock orbitals from PySCF 2.15.1. Those are in def2-TZVP. The level with the largest share (94%) of the orbital that ωB97X-D3(BJ)'s ion lacks is moved to ωB97M-V's vertical ionisation energy, as is any that lies above that, and the others keep Hartree–Fock's energies, which are often too deep. The rates depend strongly on those levels, so they're rougher than the peak. It's the total over all the ions that a collision gives, but leaves out excitation followed by autoionisation. Orbitals of like energies are listed together. Atoms beyond Ne have that basis uncontracted, and SBKJC core potentials, after Huo and Kim (Chem. Phys. Lett. 319, 576). Ionisation from those cores is left out.", "on_G₀W₀'s_levels": "The same sum, on ωB97X-D3(BJ)'s orbitals in that basis, with their binding energies from PySCF's G₀W₀ (density-fitted, by analytic continuation), and with no level moved. Each estimates a band of the photoelectron spectrum, without spin–orbit coupling, though beyond about 20 eV a real band often breaks up into satellites. Levels that DFT puts deeper than 40 eV only keep DFT's energies, and are marked so. A level's make-up is Löwdin's, in the free atoms' orbitals. Each spin has levels of its own, which only roughly stand for the ion's multiplets.", "dipole_and_polarisability": "ωB97M-V without its VV10 term, in PySCF, with all electrons in x2c-TZVPPall and diffuse functions. The polarisability is the electronic part alone, from the dipole in small static fields."}, "checks_against_measurements": ["On 1 measured peak cross section of a transition metal's compound, BEB on Hartree–Fock's levels is off by 0.30 Å² (2.0%), but that is too few to judge. BEB on G₀W₀'s levels is off by 9.7%.", "The rates, and the cross sections away from the peak, aren't checked.", "On 23 measured first photoelectron bands of transition metals' compounds (mostly closed shells), G₀W₀ is off by a mean of 0.25 eV (2.6%) and at most 0.7 eV, which passes the limit of 5% that was set beforehand. Their deeper levels aren't checked.", "On 16 measured polarisabilities (of hydrides, halides, three metallocenes and OsO4), ωB97M-V is off by a mean of 0.31 Å³ (3.6%), which passes the limit of 6% that was set beforehand, as do its trends. It had no case like this one, so this counts as unchecked."], "doubts": ["Some of these results are doubtful; see the notes after them."], "vertical_ionisation_energy_eV": {"ωB97M-V": 8.09, "PBE0-D3(BJ)": 8.22, "r²SCAN-D4": 8.25, "B2GP-PLYP-D3(BJ)": 8.47, "CCSD(T)": 8.24}, "Hartree–Fock_orbitals_[binding_eV,kinetic_eV,electrons]": [[9.1, 56.6, 1, "moved to the ionisation energy"], [9.3, 63.2, 1], [10.0, 65.7, 1], [10.3, 66.8, 2], [11.2, 69.7, 2], [11.6, 67.4, 2], [14.5, 50.2, 1], [15.4, 55.6, 1], [17.3, 53.3, 4], [17.6, 53.8, 1], [18.1, 55.8, 1], [18.1, 90.0, 3], [18.4, 86.8, 3], [19.6, 81.4, 4], [20.9, 68.1, 2], [21.5, 73.6, 5], [21.9, 68.0, 1], [25.0, 62.7, 2], [40.9, 77.7, 2], [44.4, 104.7, 4], [45.9, 92.7, 2], [62.9, 64.5, 4], [65.0, 64.4, 2], [100.9, 43.0, 2], [309.6, 436.2, 2], [561.9, 794.4, 2], [716.6, 1013.4, 6]], "BEB_cross_section_Å²": {"10 eV": 0.174, "12 eV": 0.701, "15 eV": 1.74, "20 eV": 3.57, "30 eV": 7.4, "50 eV": 11.3, "70 eV": 12.7, "100 eV": 13.1, "200 eV": 11.5, "500 eV": 7.37, "1000 eV": 4.63}, "its_peak": {"eV": 98, "Å²": 13.1}, "BEB_rate_coefficient_for_Maxwellian_electrons_m³_per_s": {"kT = 2 eV": {"value": 3.6e-16, "with_the_methods'_highest_and_lowest_ionisation_energies": [3.2e-16, 3.6e-16]}, "kT = 3 eV": {"value": 2.5e-15, "with_the_methods'_highest_and_lowest_ionisation_energies": [2.3e-15, 2.5e-15]}, "kT = 5 eV": {"value": 1.5e-14, "with_the_methods'_highest_and_lowest_ionisation_energies": [1.4e-14, 1.5e-14]}, "kT = 10 eV": {"value": 7.7e-14, "with_the_methods'_highest_and_lowest_ionisation_energies": [7.5e-14, 7.7e-14]}}, "on_G₀W₀'s_levels": {"G₀W₀_levels_[binding_eV,kinetic_eV,electrons,make-up]": [[8.1, 61.3, 2, "64% Rh 4d"], [8.5, 65.2, 1, "82% Rh 4d"], [9.1, 67.9, 2, "88% Rh 4d"], [9.5, 68.9, 2, "90% Rh 4d"], [10.1, 68.0, 1, "83% Rh 4d"], [10.3, 67.7, 1, "82% Rh 4d"], [13.3, 59.1, 1, "38% F 2p, 23% Rh 4d"], [13.8, 62.1, 1, "38% F 2p, 29% Rh 4d"], [15.5, 54.1, 1, "32% O 2p, 25% C 2p"], [15.7, 90.1, 3, "93% F 2p"], [15.9, 54.3, 3, "59% O 2p, 29% C 2p"], [16.0, 60.1, 2, "38% O 2p, 22% C 2p"], [16.0, 88.0, 3, "93% F 2p"], [17.2, 80.8, 4, "96% F 2p"], [18.4, 62.6, 2, "70% F 2p"], [19.0, 66.9, 2, "43% O 2p, 23% C 2s"], [19.1, 75.5, 4, "82% F 2p"], [22.3, 62.5, 2, "56% F 2p, 25% P 3s"], [34.8, 78.8, 2, "57% O 2s"], [38.0, 105.5, 4, "88% F 2s"], [39.5, 90.2, 2, "75% F 2s"], [55.8, 65.0, 4, "99% Rh 4p", "DFT's"], [57.0, 64.9, 2, "98% Rh 4p", "DFT's"], [89.5, 43.7, 2, "97% Rh 4s", "DFT's"], [283.0, 435.4, 2, "99% C 1s", "DFT's"], [525.1, 793.7, 2, "100% O 1s", "DFT's"], [674.8, 1012.8, 6, "100% F 1s", "DFT's"]], "BEB_cross_section_Å²": {"10 eV": 0.487, "12 eV": 1.41, "15 eV": 2.72, "20 eV": 5.37, "30 eV": 9.92, "50 eV": 14.1, "70 eV": 15.6, "100 eV": 15.9, "200 eV": 13.7, "500 eV": 8.61, "1000 eV": 5.38}, "its_peak": {"eV": 92, "Å²": 15.9}, "BEB_rate_coefficient_for_Maxwellian_electrons_m³_per_s": {"kT = 2 eV": 6.7e-16, "kT = 3 eV": 4.1e-15, "kT = 5 eV": 2.2e-14, "kT = 10 eV": 1e-13}, "agreement": "Its first level, at 8.05 eV, is 1% below ωB97M-V's vertical ionisation energy without its spin–orbit shift. Its peak is 21% above that on Hartree–Fock's levels, and its rate at kT = 3 eV is 68% above theirs."}, "in_ωB97M-V": {"dipole_moment_D": 2.97, "mean_polarisability_Å³": 11.2}, "atoms_in_ωB97X-D3(BJ)_Å": "Rh 0.000 0.000 0.000; C -1.392 1.137 0.545; O -2.124 1.881 1.003; F 0.959 1.583 2.544; P 1.447 0.539 1.482; F 2.796 1.253 1.108; F 2.047 -0.506 2.491", "notes_on_the_results": {"doubts": ["In ωB97M-V, Rh(CO)(PF3)⁺ at the neutral's structure is a mixture of spins (⟨S²⟩ is 0.27, against 0.00 for a pure singlet), and no energy is corrected for that."]}, "run_times": ["ωB97X-D3(BJ) relaxations of a neutral species, with its vibrations, and its single points in four functionals and with spin–orbit coupling, and its ions at that structure, its Hartree–Fock orbitals and its dipole in small fields, in PySCF (7 atoms): 1,189 s on 8 vCPUs (AMD EPYC).", "ωB97X-D3(BJ) single points of a neutral and its cation, with the neutral's Hartree–Fock orbitals and G0W0 levels, in PySCF (7 atoms): 229 s on 4 vCPUs (Intel Xeon)."]}